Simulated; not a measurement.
{"step": "CH3NC(CH2)N* → CH2CN* + CH3N*", "face": "RuAl(100)", "about": "Part of a network of reactions for the thermal atomic layer deposition of RuAl on itself. The slab was cut from the crystal at rev-vdW-DF2's lattice (a = 2.993 Å), and is 8.8 Å thick, with its lowest 57% of atoms held and Al outermost. In rev-vdW-DF2 it had the lowest surface energy of 8 endings of 5 low-index faces that aren't polar, each in its smallest cell, at chemical potentials midway between those of the film's equilibria with its two neighbouring solids. In rev-vdW-DF2's tests of this slab with Cl, CO and an adatom, a finer k-mesh than the energies' moved an energy of adsorption by up to 0.02 eV (0.9%), a wider cell (where the site was the same) by 0.02 eV (0.9%), and more held layers by 0.02 eV (1.2%), where the percentages are of those energies' mean size.", "method": "Plane-wave PAW DFT in our DFT code. rev-vdW-DF2 made the structures and vibrations, from starts that learned potentials proposed, and r²SCAN+rVV10, optB88-vdW and RPBE are single points on those structures. optB88-vdW is close kin to rev-vdW-DF2, so their agreement shows little, and RPBE has no dispersion, so it binds large fragments too weakly. A star marks what is adsorbed. Each fragment is alone in its cell on a clean face, where a film that grows is crowded and rough. Energies are electronic, with no zero-point energy unless they say so. The slab is Al48Ru36, with its lowest 48 atoms held, in a cell of 1.07 nm² by 27.5 Å, with a dipole correction. Its k-mesh is 2×2 shifted for structures and 3×3 for energies, which are extrapolated from a Gaussian smearing of 0.2 eV. Each energy had a search for lower electronic states. rev-vdW-DF2's also tested for a magnet, and the other methods have spin only where it found one. Wavenumbers are with the slab held still, so by the reduced mass the stretch of a bond to one of its atoms is too low, by up to about half where that atom is much the lighter. Reactants and products are each at their lowest found, and apart, from runs that aren't among those timed here. Atoms count as bonded within 1.22 times the sum of their covalent radii plus 0.1 Å, and hollows of different stacking aren't told apart.", "search": "The learned potential PET-MAD began 18 scans and 40 guesses with the bonds half made, and refined the lowest, which it also tried at 24 other places. Another learned potential climbed from 32 copies of the lowest tops. DFT tried 1 of the lowest paths, and a lower one may exist. Moves between sites and conformers are taken to be faster than the step. One calculator jumped between all these structures, which is the likely cause of any warning on its trajectory's energy.", "known_errors": ["Against 15 barriers of small molecules on Ru, Rh, Ir and NiAl, derived from measurements (three are those of functionals that match molecular beams, one of them RPBE), the mean absolute error was 0.41 eV (46% of the mean size) in rev-vdW-DF2, 0.50 (55%) in r²SCAN+rVV10, 0.35 (39%) in optB88-vdW and 0.16 (18%) in RPBE. On average rev-vdW-DF2 put the 7 from the gas 0.56 eV (77%) too low, the 5 splittings on the surface 0.29 eV (31%) too low and the 3 recombinations 0.28 eV (22%) too high. In rev-vdW-DF2, 29 differences between them of over 0.2 eV (0.87 on average) were 58% off, and 86% had the right sign. So rev-vdW-DF2 missed our pass mark (0.2 eV and 25%, with differences under 50% off and 85% right in sign). RPBE met it. Trends between faces are barely tested. No measured case had a halogen, a precursor or a large ligand, or was on Mo or a silicide.", "A random 162 steps were searched again on PET-MAD alone, about three times as hard and from another seed. In rev-vdW-DF2 its top was over 0.1 eV lower (about 14% of a typical barrier) in 24, and that much higher in 11. Only 10 of the lower ones were converged saddles that lead to the products, and those were at most 0.5 eV lower.", "As a test of the program alone, VASP made r²SCAN+rVV10 single points on the same structures for 1099 steps of smaller fragments without spin. Its barriers differed from our DFT code's by a mean 0.004 eV (0.6% of their mean size), and by at most 0.03."], "outcome": "The top is a saddle that was converged on DFT's forces, with a negative curvature along its mode. DFT relaxations from its two sides gave the structures before and after it. Those could stop at 0.05 eV/Å, so either may be a shelf and no true minimum.", "top_above_the_reactants_eV": {"rev-vdW-DF2": 1.36, "r²SCAN+rVV10": 1.55, "optB88-vdW": 1.26, "RPBE": 1.18, "range": "0.37 eV, 28% of their mean size (0.29 eV without RPBE)"}, "reaction_energy_eV": {"rev-vdW-DF2": 0.88, "r²SCAN+rVV10": 1.0, "optB88-vdW": 0.82, "RPBE": 0.93, "range": "0.18 eV, 20% of their mean size (0.18 eV without RPBE)", "signs": "agree"}, "rates": {"about": "By transition-state theory, at kT/h over the highest in free energy of the top and the two sides, with no tunnelling, diffusion or count of equivalent paths. Where two fragments meet, a constant is per site, and is to be multiplied by both coverages. The adsorbate's atoms vibrate harmonically on a rigid slab, with imaginary modes and those under 50 cm⁻¹ raised to that, which understates the entropy of what is loosely bound.", "°C": [200, 300, 400], "forward": {"rev-vdW-DF2_zero_point_change_to_the_top_eV": -0.1, "rev-vdW-DF2_prefactor_over_the_top_at_300_°C_per_s": "2.6e+13", "log10_rate_constant_per_s": {"rev-vdW-DF2": [-0.1, 2.3, 4.1], "r²SCAN+rVV10": [-2.1, 0.7, 2.6], "optB88-vdW": [1.0, 3.2, 4.8], "RPBE": [1.8, 3.9, 5.4], "range": [3.9, 3.2, 2.8], "range_without_RPBE": [3.1, 2.5, 2.2]}}, "backward": {"rev-vdW-DF2_zero_point_change_to_the_top_eV": 0.01, "rev-vdW-DF2_prefactor_over_the_top_at_300_°C_per_s": "1.4e+13", "log10_rate_constant_per_s": {"rev-vdW-DF2": [7.9, 8.8, 9.5], "r²SCAN+rVV10": [7.1, 8.2, 9.0], "optB88-vdW": [8.4, 9.2, 9.9], "RPBE": [10.4, 10.9, 11.3], "range": [3.3, 2.7, 2.3], "range_without_RPBE": [1.3, 1.0, 0.9]}}}, "in_rev-vdW-DF2": {"apart": {"CH3NC(CH2)N*": "C to 1 Al; N to 2 Al; N to 1 Al", "CH2CN*": "C to 1 Al; C to 2 Al; N to 2 Al and 1 Ru", "CH3N*": "N to 2 Al"}, "along_the_path": {"before": {"eV_against_the_top_on_the_structures_mesh": -1.41, "parting_C4–N6_Å": 1.36, "bonded": "C to 1 Al; N to 2 Al; N to 1 Al"}, "top": {"eV_against_the_top_on_the_structures_mesh": 0.0, "parting_C4–N6_Å": 2.07, "bonded": "C to 1 Al; N to 1 Al; N to 2 Al"}, "after": {"eV_against_the_top_on_the_structures_mesh": -0.47, "parting_C4–N6_Å": 3.66, "bonded": "C to 1 Al; N to 1 Al; N to 2 Al"}}, "at_the_top": {"bonds_to_the_slab_Å": {"C1–Al(s)": [2.14], "N5–Al(s)": [1.9], "N6–Al(s)": [1.94, 1.95]}, "own_bonds_Å": {"C1–C4": 1.42, "C4–N5": 1.22, "N6–C7": 1.46}, "bader_charge_e": -2.43, "bader_charges_e": {"C1": -0.44, "C4": 0.82, "N5": -1.56, "N6": -1.56, "C7": 0.33}, "work_function_eV": {"clean": 3.36, "with_it": 3.83}, "largest_move_of_a_slab_atom_Å": 0.22, "wavenumbers_cm-1": "251i 115 135 153 186 220 258 330 339 406 463 500 604 686 878 1014 1024 1040 1075 1102 1381 1394 1426 1442 1823 2805 2899 2934 2970 3059", "structure_Å": "C1 0.00 0.00 2.29; H2 1.04 0.15 2.60; H3 -0.71 0.62 2.86; C4 -0.45 -1.34 2.16; N5 -1.47 -1.99 2.01; N6 1.26 -2.32 1.54; C7 1.90 -2.77 2.77; H8 2.79 -3.40 2.57; H9 2.26 -1.91 3.39; H10 1.22 -3.36 3.40; Al(s) -0.19 0.45 0.21; Al(s) -1.92 -2.11 0.18; Al(s) 2.16 -1.33 0.13; Al(s) 0.65 -3.56 0.15"}}, "run_times": ["a search for a fragment's poses with the learned potential PET-MAD (94 atoms): 464 s on 16 vCPUs (AMD EPYC).", "a search for a step's saddles with the learned potential PET-MAD (94 atoms): 937 s on 16 vCPUs (Intel Xeon).", "rev-vdW-DF2 search for a saddle and its ends in our DFT code, with the learned potential PET-MAD choosing the steps (94 atoms): 416 s on 16 vCPUs (AMD EPYC).", "rev-vdW-DF2 relaxation of a slab in our DFT code (84 atoms): 28 s on 16 vCPUs (AMD EPYC).", "rev-vdW-DF2 single point on a slab in our DFT code, with a search for lower electronic states, 3 runs (84 to 94 atoms): 16 to 320 s each on 16 vCPUs (AMD EPYC).", "r²SCAN+rVV10 single point on a slab in our DFT code, with a search for lower electronic states, 2 runs (84 to 94 atoms): 105 to 127 s each on 16 vCPUs (AMD EPYC).", "optB88-vdW single point on a slab in our DFT code, with a search for lower electronic states, 2 runs (84 to 94 atoms): 30 to 43 s each on 16 vCPUs (AMD EPYC).", "RPBE single point on a slab in our DFT code, with a search for lower electronic states, 2 runs (84 to 94 atoms): 25 to 54 s each on 16 vCPUs (AMD EPYC, Intel Xeon).", "searches for saddles and their ends with a learned potential, and not DFT (94 atoms): 15 s on one shared H100.", "rev-vdW-DF2 force constants of an adsorbate by finite differences in our DFT code, 2 runs (94 atoms): 392 to 587 s each on 16 vCPUs (AMD EPYC, Intel Xeon)."]}